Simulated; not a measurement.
{"material": "amorphous SiO₂/largely crystalline HfO₂ with an oxide layer of 50% Tc and 50% Yb", "family": "dipole layers between amorphous silica and largely crystalline hafnia", "design": {"dopant": "Tc", "codopant": "Yb", "share": 50}, "added_cations_1e14_per_cm2": {"Tc": 3.63, "Yb": 3.63}, "method": "Learned potentials made this structure. NEP89 quenched the two films, and PET-MAD relaxed them, and then, with every mass set to 25 u, melted the middle of the stack at 5000 K, held it at 3200 K for 4.5 ps, cooled it to 1400 K in 9 ps and then to 100 K, and relaxed it. r²SCAN in VASP at 420 eV (PAW, Γ point, dipole correction) then relaxed it for up to 12 steps, towards 0.12 eV/Å. Atoms tagged 0 stayed where the potentials put them, and those tagged 2 moved as one body. A threshold shift is the vacuum step of a blank, which is the same stack with a layer of HfO₂, less this stack's. The learned potential is poor for open 4f shells, so it melted Lu in place of Yb, and only the DFT relaxation tells the two apart. There Yb is trivalent, with its 4f electrons held in the core, so their levels are left out of the gap. In trials with Tc alone, no chain of bonds joined the silica to the hafnia in 8 of 11 cells. The shift of such a cell is that of two separate faces with the oxide between them, and not of a bonded gate stack. Our DFT code has no PAW file of Eu, Gd or Yb with 4f in the core, so VASP calculated these cells. The undoped ones are our DFT code's.", "check_against_measurements": "This method missed its check: for six elements, differences between mean shifts were 0.32 V off, where 0.25 was allowed and predicting no change gives 0.44. That supports a large change's direction, and not its size. The other quantities are unchecked. No measured shift was compared for Tc. No measured shift was compared for Yb.", "limits": "There is no silicon channel, gate metal or fixed charge, and the layer was put at the interface by hand. The potentials have no explicit long-range electrostatics. PET-MAD's energies favour large dipoles more than r²SCAN's do, so it probably exaggerates differences between layers. The slab's free faces can set its gap. The melt's height is fixed by an assumed volume for each oxide, which the added thickness mostly repeats.", "note": "This is one small glass. Its step scatters from glass to glass by 0.6 to 1.2 V, depending on the layer, so only the mean of many is a prediction. A state's shares are of its weight inside VASP's PAW spheres, and another division would give other shares.", "zero_of_the_shifts": "The blank only adds HfO₂ to HfO₂, which should shift nothing, yet its vacuum step lies 0.26 ± 0.05 V from that of the stack with no layer, for an unknown cause. So the zero of these shifts is unsure by about that much, and those from the blank were mostly more negative than the measured ones.", "r2SCAN": {"vacuum_step_hafnia_less_silica_eV": -1.312, "slab_gap_eV": 1.741, "highest_filled_state_shares": {"Si": 0.0, "O": 0.95, "Hf": 0.05, "Tc": 0.0, "Yb": 0.0}, "lowest_empty_state_shares": {"Si": 0.0, "O": 0.34, "Hf": 0.03, "Tc": 0.6, "Yb": 0.03}, "threshold_shift_V": -0.214, "largest_force_left_eV_per_angstrom": 0.343, "dopants": {"Tc": {"effective_coordination_number": 3.98, "oxygen_bond_angstrom": 1.734, "share_of_its_oxygens_on_Si": 0.0, "share_of_its_oxygens_on_Hf": 0.35}, "Yb": {"effective_coordination_number": 6.0, "oxygen_bond_angstrom": 2.234, "share_of_its_oxygens_on_Si": 0.0, "share_of_its_oxygens_on_Hf": 0.77}}, "Si_O_Si_bridges": 48, "oxygens_on_one_Si": 0, "O_O_bonds": 0}, "structure_from_the_learned_potentials": {"cell_angstrom": [10.5, 10.5, 31.0], "elements": "Si Si O O Si O Si O Si Si O O O O O O Si O O Si O O Si O O O O O Si O O O O Si O O Si Si O O Si O Si Si O O Si Si O O O O O O Si O O O O O O O Si O O Si O Si Si O O Si O O O Hf Hf O Hf Hf O Hf Hf O O O O O O Hf O O O O O O O O O Hf Hf O O O Hf Hf O O O Hf O O O O Hf O Hf O O Hf Hf O Hf Hf Hf Hf O O O O O Hf O Hf O O O O O Hf O O O Hf O O Tc O O O Yb Tc O O O O O O O O O O Yb O O O Yb Tc Tc O Yb O", "tags": "1010111100011110001000011011000000011001111000111010100111000110000100011122122211121221221112212221211211121222212111221211212111222211212111221111111111111111111111111111", "positions_angstrom": [[0.827, 4.022, 11.974], [3.743, 7.962, 6.268], [9.592, 7.849, 12.808], [6.683, 7.696, 8.163], [9.265, 6.423, 12.055], [1.218, 7.817, 9.599], [6.266, 9.608, 12.142], [2.713, 5.627, 9.321], [7.82, 4.75, 7.321], [2.595, 2.684, 7.597], [5.491, 1.182, 6.434], [0.657, 2.625, 12.849], [5.217, 0.176, 12.839], [3.973, 8.625, 17.395], [6.064, 9.835, 10.521], [7.615, 5.301, 8.839], [2.109, 6.927, 8.577], [10.08, 1.79, 8.433], [6.089, 6.714, 10.552], [6.416, 6.373, 9.047], [4.412, 10.348, 8.396], [3.906, 3.559, 7.916], [4.159, 0.345, 6.86], [7.849, 9.874, 12.479], [5.929, 8.078, 12.652], [9.396, 4.462, 7.157], [4.353, 2.785, 12.7], [4.248, 1.174, 10.645], [6.806, 7.455, 6.551], [1.114, 6.364, 7.445], [6.284, 1.548, 8.93], [2.072, 2.208, 9.033], [2.573, 7.153, 5.415], [4.028, 4.717, 9.037], [5.128, 5.672, 8.384], [0.38, 3.594, 10.443], [10.093, 8.026, 9.69], [6.64, 1.864, 7.365], [7.368, 5.939, 6.295], [2.403, 4.502, 12.129], [0.972, 1.079, 12.357], [10.308, 5.217, 12.444], [9.394, 9.383, 12.242], [9.496, 8.738, 6.623], [3.752, 9.564, 5.968], [1.523, 3.654, 6.924], [4.091, 1.228, 12.258], [0.595, 2.174, 9.648], [4.451, 4.118, 10.465], [0.493, 5.216, 5.228], [7.714, 6.027, 12.448], [6.892, 3.44, 7.088], [8.672, 0.823, 17.058], [9.544, 8.254, 8.184], [1.056, 6.641, 5.853], [9.438, 6.731, 10.451], [9.698, 9.284, 10.636], [0.652, 1.03, 10.771], [3.296, 7.754, 7.832], [2.926, 1.389, 6.706], [8.011, 1.134, 6.968], [10.457, 10.429, 12.939], [4.032, 4.243, 12.029], [10.473, 7.84, 5.671], [5.292, 7.533, 5.935], [9.605, 1.288, 6.939], [10.063, 10.273, 6.558], [5.279, 0.458, 9.627], [0.107, 3.94, 6.22], [7.954, 8.522, 6.081], [10.096, 2.412, 5.831], [6.179, 6.538, 12.147], [8.231, 4.076, 19.823], [5.512, 7.372, 19.993], [1.857, 4.037, 23.955], [8.576, 0.536, 25.337], [4.268, 4.036, 21.64], [4.575, 7.541, 23.762], [3.33, 0.538, 25.347], [5.991, 2.287, 24.237], [5.7, 4.03, 20.201], [9.559, 0.54, 21.678], [1.713, 9.242, 20.493], [9.827, 4.04, 23.751], [3.179, 5.842, 21.978], [9.826, 0.538, 23.755], [4.626, 2.291, 25.713], [4.854, 0.856, 17.301], [4.576, 0.541, 23.759], [0.743, 5.788, 24.237], [0.333, 4.251, 19.97], [2.972, 7.555, 20.132], [0.436, 2.379, 22.025], [9.824, 7.539, 23.752], [1.856, 7.54, 23.957], [1.904, 0.855, 16.347], [9.874, 2.29, 25.711], [7.434, 9.289, 25.761], [7.433, 5.784, 25.766], [9.971, 0.231, 18.389], [5.99, 9.288, 24.239], [0.507, 0.411, 20.281], [5.802, 0.624, 20.165], [2.183, 2.288, 25.772], [9.472, 7.527, 21.627], [6.89, 2.343, 20.315], [2.939, 4.285, 20.058], [2.184, 9.288, 25.772], [0.467, 9.206, 22.131], [3.328, 7.538, 25.349], [7.105, 0.538, 23.945], [4.576, 4.045, 23.761], [1.856, 0.538, 23.959], [3.247, 2.229, 21.636], [0.743, 2.287, 24.24], [3.195, 9.363, 21.878], [6.954, 5.761, 20.41], [1.836, 6.448, 18.266], [9.875, 9.284, 25.711], [8.579, 7.534, 25.338], [9.58, 4.022, 21.614], [7.432, 2.285, 25.76], [4.402, 0.549, 21.603], [4.361, 7.579, 21.71], [0.742, 9.287, 24.24], [3.194, 10.333, 17.734], [7.106, 4.038, 23.946], [0.332, 2.05, 18.345], [3.09, 0.294, 19.708], [8.502, 0.506, 19.788], [7.102, 7.536, 23.953], [3.328, 4.037, 25.348], [9.874, 5.785, 25.708], [8.579, 4.035, 25.336], [0.436, 5.775, 22.09], [5.724, 2.301, 22.105], [4.625, 5.788, 25.723], [0.728, 7.674, 16.154], [2.182, 5.788, 25.768], [1.727, 5.834, 20.498], [8.042, 4.211, 16.552], [8.398, 5.697, 21.879], [4.627, 9.29, 25.717], [5.988, 5.785, 24.244], [5.014, 5.458, 12.613], [0.387, 7.556, 20.115], [1.976, 2.645, 16.41], [9.539, 8.638, 18.028], [8.468, 9.316, 21.779], [8.117, 7.386, 20.065], [9.597, 3.78, 18.102], [0.306, 7.425, 17.745], [6.677, 0.877, 15.461], [2.864, 2.978, 17.829], [5.715, 9.225, 22.048], [2.558, 0.79, 12.664], [9.795, 6.007, 17.803], [0.562, 3.644, 16.285], [8.402, 2.281, 21.703], [5.401, 4.484, 15.64], [6.087, 5.822, 17.995], [1.346, 9.381, 18.317], [4.091, 6.903, 18.393], [2.933, 3.105, 15.124], [5.736, 5.843, 22.081], [7.098, 6.602, 15.476], [1.703, 2.414, 20.139], [6.714, 0.775, 17.13], [6.676, 5.267, 16.402], [6.796, 9.678, 17.835], [6.993, 9.254, 20.173], [6.884, 2.25, 18.171]]}, "structure_after_r2SCAN": {"cell_angstrom": [10.5, 10.5, 31.0], "elements": "Si Si O O Si O Si O Si Si O O O O O O Si O O Si O O Si O O O O O Si O O O O Si O O Si Si O O Si O Si Si O O Si Si O O O O O O Si O O O O O O O Si O O Si O Si Si O O Si O O O Hf Hf O Hf Hf O Hf Hf O O O O O O Hf O O O O O O O O O Hf Hf O O O Hf Hf O O O Hf O O O O Hf O Hf O O Hf Hf O Hf Hf Hf Hf O O O O O Hf O Hf O O O O O Hf O O O Hf O O Tc O O O Yb Tc O O O O O O O O O O Yb O O O Yb Tc Tc O Yb O", "tags": "1010111100011110001000011011000000011001111000111010100111000110000100011122122211121221221112212221211211121222212111221211212111222211212111221111111111111111111111111111", "positions_angstrom": [[0.816, 4.028, 11.967], [3.743, 7.962, 6.268], [9.578, 7.853, 12.808], [6.683, 7.696, 8.163], [9.249, 6.427, 12.052], [1.214, 7.814, 9.6], [6.252, 9.614, 12.142], [2.713, 5.626, 9.319], [7.82, 4.75, 7.321], [2.595, 2.684, 7.597], [5.491, 1.182, 6.434], [0.631, 2.632, 12.84], [5.206, 0.181, 12.849], [3.812, 9.035, 17.532], [6.052, 9.844, 10.525], [7.615, 5.301, 8.839], [2.109, 6.927, 8.577], [10.08, 1.79, 8.433], [6.088, 6.71, 10.552], [6.416, 6.373, 9.047], [4.412, 10.348, 8.396], [3.906, 3.559, 7.916], [4.159, 0.345, 6.86], [7.836, 9.874, 12.478], [5.904, 8.086, 12.636], [9.396, 4.462, 7.157], [4.339, 2.791, 12.716], [4.246, 1.184, 10.653], [6.806, 7.455, 6.551], [1.114, 6.364, 7.445], [6.284, 1.548, 8.93], [2.072, 2.208, 9.033], [2.573, 7.153, 5.415], [4.028, 4.717, 9.037], [5.128, 5.672, 8.384], [0.38, 3.598, 10.435], [10.088, 8.029, 9.69], [6.64, 1.864, 7.365], [7.368, 5.939, 6.295], [2.391, 4.5, 12.124], [0.956, 1.087, 12.358], [10.298, 5.225, 12.43], [9.382, 9.387, 12.244], [9.496, 8.738, 6.623], [3.752, 9.564, 5.968], [1.523, 3.654, 6.924], [4.08, 1.235, 12.265], [0.594, 2.176, 9.645], [4.444, 4.117, 10.469], [0.493, 5.216, 5.228], [7.7, 6.034, 12.447], [6.892, 3.44, 7.088], [8.475, 1.414, 17.23], [9.544, 8.254, 8.184], [1.056, 6.641, 5.853], [9.418, 6.744, 10.451], [9.694, 9.286, 10.641], [0.646, 1.035, 10.772], [3.296, 7.754, 7.832], [2.926, 1.389, 6.706], [8.011, 1.134, 6.968], [10.441, 10.437, 12.942], [4.022, 4.246, 12.033], [10.473, 7.84, 5.671], [5.292, 7.533, 5.935], [9.605, 1.288, 6.939], [10.063, 10.273, 6.558], [5.273, 0.466, 9.63], [0.107, 3.94, 6.22], [7.954, 8.522, 6.081], [10.096, 2.412, 5.831], [6.164, 6.543, 12.147], [8.012, 4.387, 19.907], [5.296, 7.667, 20.039], [1.602, 4.368, 23.996], [8.322, 0.867, 25.378], [4.038, 4.369, 21.696], [4.32, 7.873, 23.802], [3.075, 0.869, 25.387], [5.736, 2.619, 24.277], [5.489, 4.376, 20.283], [9.316, 0.883, 21.736], [1.484, 9.574, 20.552], [9.573, 4.372, 23.792], [2.955, 6.177, 22.019], [9.572, 0.87, 23.795], [4.371, 2.623, 25.754], [4.621, 1.18, 17.324], [4.321, 0.873, 23.8], [0.489, 6.119, 24.277], [0.11, 4.567, 20.02], [2.74, 7.891, 20.216], [0.201, 2.706, 22.072], [9.57, 7.871, 23.792], [1.601, 7.871, 23.997], [1.717, 1.199, 16.384], [9.619, 2.622, 25.752], [7.179, 9.62, 25.801], [7.179, 6.115, 25.806], [9.706, 0.597, 18.463], [5.736, 9.619, 24.279], [0.246, 0.714, 20.336], [5.571, 0.953, 20.239], [1.928, 2.62, 25.813], [9.249, 7.86, 21.684], [6.666, 2.67, 20.398], [2.707, 4.596, 20.138], [1.93, 9.62, 25.812], [0.239, 9.522, 22.184], [3.074, 7.87, 25.389], [6.851, 0.869, 23.986], [4.321, 4.377, 23.802], [1.601, 0.87, 23.999], [3.031, 2.562, 21.713], [0.488, 2.619, 24.281], [2.971, 9.706, 21.917], [6.745, 6.078, 20.52], [1.614, 6.792, 18.333], [9.62, 9.616, 25.752], [8.325, 7.866, 25.378], [9.358, 4.345, 21.67], [7.178, 2.617, 25.8], [4.162, 0.884, 21.664], [4.135, 7.911, 21.758], [0.487, 9.619, 24.28], [2.93, 10.69, 17.815], [6.851, 4.37, 23.987], [0.213, 2.356, 18.411], [2.833, 0.672, 19.775], [8.25, 0.911, 19.875], [6.848, 7.867, 23.994], [3.074, 4.369, 25.388], [9.62, 6.117, 25.749], [8.324, 4.367, 25.376], [0.209, 6.106, 22.135], [5.494, 2.636, 22.157], [4.371, 6.12, 25.764], [0.433, 7.979, 16.27], [1.928, 6.12, 25.808], [1.506, 6.156, 20.554], [7.868, 4.606, 16.649], [8.179, 6.013, 21.949], [4.373, 9.622, 25.758], [5.734, 6.117, 24.285], [4.995, 5.467, 12.614], [0.162, 7.886, 20.173], [1.73, 2.995, 16.446], [9.316, 9.034, 18.112], [8.25, 9.653, 21.803], [7.884, 7.701, 20.155], [9.387, 4.061, 18.171], [0.058, 7.764, 17.868], [6.554, 1.266, 15.561], [2.66, 3.375, 17.815], [5.481, 9.541, 22.088], [2.543, 0.803, 12.662], [9.562, 6.354, 17.972], [0.28, 3.947, 16.352], [8.174, 2.624, 21.79], [5.259, 4.396, 15.663], [5.689, 6.085, 17.868], [1.154, 9.689, 18.39], [3.844, 7.267, 18.452], [2.611, 3.485, 15.124], [5.504, 6.186, 22.146], [6.628, 6.702, 15.296], [1.488, 2.729, 20.214], [6.453, 1.176, 17.221], [6.376, 5.432, 16.362], [6.66, 10.085, 17.898], [6.763, 9.576, 20.23], [6.566, 2.648, 18.261]]}, "run_times": ["melt and quench of 2 cells with the learned potential PET-MAD, 64 runs (172 atoms): 3,918 to 6,129 s each on 4 vCPUs (AMD EPYC).", "r²SCAN relaxation in VASP, 125 runs (172 atoms): 1,512 to 23,569 s each on 16 vCPUs (AMD EPYC, Intel Xeon).", "HSE06 single point in VASP, 4 runs (172 atoms): 1,584 to 2,868 s each on 16 vCPUs (AMD EPYC).", "r²SCAN relaxation in VASP, with no result as it passed its time limit, 2 runs: 24,004 s each on 16 vCPUs (AMD EPYC)."]}